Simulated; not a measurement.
{"formula": "K7Fe5S10", "space_group": "C2/c", "property": "band gap", "method": {"name": "HSE06, without phonons or spin–orbit coupling", "program": "dft", "known_error": "In our tests on 44 magnetic insulators of 3d metals, HSE06 missed the measured gap, mostly an edge of absorption, by 0.7 eV on average, and was usually too wide."}, "notes": ["HSE06 can open a false gap in a magnetic chalcogenide, pnictide or intermetallic compound of V, Cr, Fe, Co or Ni that is really a metal, or make a real gap far too wide: in one of our tests three times the measured one.", "The remaining notes are on the crystal's structure and ground state.", "r²SCAN's large moments can open a gap in a chalcogenide or pnictide of Fe, Co or Ni that is really a metal, as FeSe is, though a real gap may also be over twice as wide.", "r²SCAN+rVV10 can choose the wrong magnetic order, or give one to a crystal that really has none."], "caution": "The crystal's structure or ground state is in some doubt; see the notes after the results.", "values": {"band_gap_eV": 2.34, "gap_type": "direct", "valence_top_at": "Γ", "conduction_bottom_at": "Γ", "least_direct_gap_eV": 2.34}, "structure": {"cell": {"a": 27.562, "b": 11.42, "c": 7.148, "beta": 102.36}, "sites": [["K", "4e", 0, 0.1076, 0.25], ["K", "8f", 0.0765, 0.3969, 0.4346], ["K", "8f", 0.1462, 0.0241, 0.5045], ["K", "8f", 0.2204, 0.3884, 0.543], ["Fe", "4e", 0, 0.7622, 0.25], ["Fe", "8f", 0.0994, 0.2722, 0.9388], ["Fe", "8f", 0.2019, 0.2795, 0.0134], ["S", "8f", 0.031, 0.3483, 0.0116], ["S", "8f", 0.0671, 0.131, 0.7111], ["S", "8f", 0.1482, 0.4044, 0.8296], ["S", "8f", 0.1534, 0.2139, 0.2122], ["S", "8f", 0.227, 0.1346, 0.8257]], "relaxed_in": "r²SCAN+rVV10", "starting_structure": "a calculated one from the Materials Project"}, "ground_state": {"method": "r²SCAN+rVV10", "program": "dft", "energy_above_hull_meV_per_atom": 4, "band_gap_eV": 0.99, "magnetic_order": "antiferromagnetic"}, "notes_on_the_results": {"notes": ["The remaining notes are on the crystal's structure and ground state.", "In its magnetic order, a distortion shifts atoms by up to 0.08 Å, which is averaged out in the structure that is given."]}, "run_times": {"this_property": ["HSE06 single point with band energies (44 atoms, 9 k-points, bands at 2 k-points, spin-polarised): 2.0 min on 32 vCPUs (AMD EPYC)."]}}